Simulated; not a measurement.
{"formula": "Hg3HfSe2Cl6", "space_group": "P-3m1", "property": "electric field gradients and quadrupole couplings", "method": {"name": "r²SCAN+rVV10", "program": "dft", "known_error": "These runs use's own PAW data, which differ from the ground state's."}, "notes": ["The gradients are for atoms at rest. Vzz is the tensor's principal value of largest size. A coupling is the size of eQVzz/h, for the isotope's tabulated quadrupole moment Q (Stone, IAEA, INDC(NDS)-0833, 2021).", "Spin–orbit coupling is left out, which can move the gradients at and beside Hg and Hf. In our tests it moved some heavy elements' by next to nothing, and Bi's in Bi₂Se₃ by over half.", "We haven't compared a gradient at Hg with measurement, so the known error doesn't cover it.", "The remaining notes are on the crystal's structure and ground state.", "The gap of a halide in r²SCAN+rVV10 is typically 25 to 35% too narrow, by our tests."], "structure": {"cell": {"a": 7.589, "c": 6.83}, "sites": [["Hg", "3e", 0.5, 0, 0], ["Hf", "1b", 0, 0, 0.5], ["Se", "2d", "1/3", "2/3", 0.183], ["Cl", "6i", 0.154, 0.846, 0.7023]], "relaxed_in": "r²SCAN+rVV10", "starting_structure": "a calculated one from the Alexandria database"}, "values": {"sites": {"Hg": {"Vzz_1e21_V_per_m2": -55.6, "asymmetry": 0.08, "Vzz_axis": "towards a neighbouring Se", "isotope": "201Hg", "quadrupole_coupling_size_MHz": 521, "highest_NQR_line_MHz": 261}, "Hf": {"Vzz_1e21_V_per_m2": 2.17, "asymmetry": 0.0, "isotope": "177Hf", "quadrupole_coupling_size_MHz": 177, "highest_NQR_line_MHz": 37.8}, "Se": {"Vzz_1e21_V_per_m2": -11.0, "asymmetry": 0.0}, "Cl": {"Vzz_1e21_V_per_m2": 7.25, "asymmetry": 0.34, "isotope": "35Cl", "quadrupole_coupling_size_MHz": 14.3, "highest_NQR_line_MHz": 7.3}}}, "ground_state": {"method": "r²SCAN+rVV10", "program": "dft", "energy_above_hull_meV_per_atom": 11, "magnetic_order": "none"}, "notes_on_the_results": {"notes": ["Among the atoms of Hg, Vzz lies along 3 different directions.", "The remaining notes are on the crystal's structure and ground state.", "The crystal lies 11 meV per atom above another structure of this formula, a measured one (COD 1534926) in space group P2_1/c."]}, "run_times": {"this_property": ["r²SCAN+rVV10 single point with electric field gradients (12 atoms, 150 k-points): 16 s on 4 vCPUs (Intel Xeon)."]}}